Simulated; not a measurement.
{"formula": "CeO2", "space_group": "Fm-3m", "property": "relaxed structure and ground state", "method": {"name": "r²SCAN+D4", "program": "dft", "in_general": "The crystal is relaxed with density functional theory in a plane-wave PAW code, using r²SCAN+D4, with spin. That is r²SCAN, a meta-GGA functional, with the D4 correction for dispersion forces. DFT starts from a learned potential's guess (PET-MAD or PET-OMat) where that lies near the starting structure, and from the starting structure too where the guess goes far. A few collinear magnetic orders are tried wherever a moment survives, and the relaxation keeps the starting symmetry unless such an order lowers it. All this is at 0 K, for perfectly ordered crystals, without zero-point energy, spin–orbit coupling or a Hubbard U. D4 adds an attraction between pairs of atoms, whose strength goes by their elements, their numbers of neighbours and their estimated charges, and a term for triples. For many elements the pairs' strength can change abruptly with the number of neighbours, which put steps of up to 40 meV per atom in the energies of their measured crystals as we scaled the cells. Such steps turned up with Be, Na, Mg, K, Ca, Cr, Mn, Fe, Co, Ni, Rb, Sr, Tc, Ru, Pd, In, Sn, Cs, Ba, Eu, Re, Os, Tl and Pb, though seldom with some of them. Smaller ones, of up to about 7 meV per atom, also turned up with some of the other elements, most often Mo and W."}, "structure": {"cell": {"a": 5.426}, "sites": [["Ce", "4a", 0, 0, 0], ["O", "8c", 0.25, 0.25, 0.25]], "relaxed_in": "r²SCAN+D4", "starting_structure": "a measured one from the Crystallography Open Database", "before_relaxation": {"space_group": "Fm-3m", "cell": {"a": 5.41}, "sites": [["Ce", "4a", 0, 0, 0], ["O", "8c", 0.25, 0.25, 0.25]]}}, "values": {"volume_Å3_per_atom": 13.32, "density_g_per_cm3": 7.15, "formation_energy_eV_per_atom": -3.772, "band_gap_eV": 2.22, "least_direct_gap_eV": 2.32, "magnetic_order": "none"}, "measured": ["Measured at 295 K: a = 5.410 Å (Artini et al., Inorganic Chemistry, 2015; COD 4343161). The relaxed volume is 0.9% larger."], "notes_on_the_results": {"notes": ["Relaxed CeO₂: space group Fm-3m, 3 atoms in the primitive cell, 13.32 Å³ per atom, 7.15 g/cm³", "Neighbours: Ce has 8 O at 2.35 Å [CeO₈ cube]. O has 4 Ce at 2.35 Å. The shortest Ce–Ce distance is 3.84 Å.", "Formation energy: −3.772 eV per atom, from fcc Ce (space group Fm-3m) and O₂ molecules.", "Magnetism: no moments survive from a start with parallel spins.", "Band gap (r²SCAN+D4): 2.22 eV, indirect, from a point near k = (0.53, 0.53, 0) to L. The least direct gap is 2.32 eV, at a point near k = (0.56, 0.56, 0). Here k is in the reciprocal axes of the conventional cell."]}, "run_times": {"this_calculation": ["r²SCAN+D4 single point, 2 runs (3 atoms): 3 s (1,024 k-points) and 9 s (6×6×6 k-mesh, spin-polarised) on 4 vCPUs (Intel Xeon).", "r²SCAN+D4 relaxation (3 atoms, 6×6×6 k-mesh, 4 steps): 8 s on 4 vCPUs (Intel Xeon).", "r²SCAN+D4 single point with band energies, 2 runs (3 atoms, 6×6×6 k-mesh): 2 s (bands at 69 k-points) and 5 s (bands at 22 k-points) on 4 vCPUs (Intel Xeon).", "Together these used 1.8 vCPU-minutes."]}}